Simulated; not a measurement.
{"formula": "TaTe2", "space_group": "R3m", "property": "Bader charges", "method": {"name": "r²SCAN+rVV10, with Bader's analysis of the density", "program": "our DFT code", "known_error": "In our tests on over 100 crystals, our DFT code's and VASP's mean charges of an element differed by 0.01 e in the median, and by about 0.3 e at most, in perchlorates, where our DFT code's match a calculation with all the electrons."}, "notes": ["A Bader charge is not an oxidation state: in a salt it's usually smaller, and in an alloy it also counts how the atoms share the space.", "Our own script averages the atoms' charges, and gives any maximum of the density on a bond between two like atoms of a non-metal or metalloid to those atoms.", "The values leave out spin–orbit coupling.", "The remaining notes are on the crystal's structure and ground state.", "r²SCAN+rVV10 can choose the wrong magnetic order, or give one to a crystal that really has none."], "caution": "The crystal's structure or ground state is in some doubt; see the notes after the results.", "structure": {"cell": {"a": 3.687, "c": 21.076}, "sites": [["Ta", "3a", 0, 0, 0], ["Te", "3a", 0, 0, 0.2473], ["Te", "3a", 0, 0, 0.4197]], "relaxed_in": "r²SCAN+rVV10", "starting_structure": "a calculated one from the Alexandria database"}, "values": {"mean_charges_e": {"Ta": 1.3, "Te": -0.65}, "mean_basin_volumes_Å3": {"Ta": 16.1, "Te": 33.3}}, "ground_state": {"method": "r²SCAN+rVV10", "program": "our DFT code", "energy_above_hull_meV_per_atom": 21, "magnetic_order": "antiferromagnetic"}, "notes_on_the_results": {"notes": ["The remaining notes are on the crystal's structure and ground state.", "The crystal lies 21 meV per atom above another structure of this formula, one from the Materials Project in space group C2/m.", "In its magnetic order, a distortion strains the crystal by up to 0.3% and shifts atoms by up to 0.01 Å, which is averaged out in the structure that is given.", "Calculated moments can open a gap as narrow as this crystal's in one that is really a metal, as r²SCAN's do in TaSe₂, though a real gap may also be wider.", "The moments vanish in a run with spin–orbit coupling, so the magnetic order that is given may exist only without it."]}, "run_times": {"this_property": ["Our DFT code, r²SCAN+rVV10 single point with Bader charges (12 atoms, 784 k-points, spin-polarised): 4.5 min on 16 vCPUs (AMD EPYC)."]}}